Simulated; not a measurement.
{"formula": "Rb2CrBr6", "space_group": "Fm-3m", "property": "plasma frequency and Fermi velocity", "method": {"name": "r²SCAN+U+rVV10 (U = 1 eV on Cr)", "program": "The DFT code and BoltzTraP2 26.3.1", "known_error": "In our tests on 28 metals, its plasma frequencies missed the measured ones by 13% in the median and were mostly too high, most of all in the magnets Fe and FeSn, at 1.7 and 2.6 times the measured."}, "notes": ["BoltzTraP2 interpolated the bands from 50 irreducible k-points. The sums over the Fermi surface are at 300 K, without spin–orbit coupling. The plasma frequency is Drude's, unscreened. All electrons are taken to have one mean free path λ, which isn't calculated. Correlations that make electrons heavier are left out.", "These figures depend on the U, and this method can leave a real Mott insulator metallic.", "These are the figures of the magnetic order that is given, and can change much with that order.", "The remaining notes are on the crystal's structure and ground state.", "r²SCAN+U+rVV10 can choose the wrong magnetic order, or give one to a crystal that really has none."], "caution": "The crystal's structure or ground state is in some doubt; see the notes after the results.", "structure": {"cell": {"a": 10.29}, "sites": [["Rb", "8c", 0.25, 0.25, 0.25], ["Cr", "4a", 0, 0, 0], ["Br", "24e", 0.2429, 0, 0]], "relaxed_in": "r²SCAN+U+rVV10 (U = 1 eV on Cr)", "starting_structure": "a calculated one from the Alexandria database"}, "values": {"plasma_frequency_eV": 1.7, "rms_fermi_velocity_1e5_m_per_s": 2.13, "resistivity_times_mean_free_path_1e-16_ohm_m2": 36.9}, "ground_state": {"method": "r²SCAN+U+rVV10", "program": "dft", "energy_above_hull_meV_per_atom": 57, "magnetic_order": "antiferromagnetic", "kind_of_order_is_decided_in_this_method": false}, "notes_on_the_results": {"notes": ["On their own k-mesh, these sums have 0.74 states per eV and atom at the Fermi level.", "The remaining notes are on the crystal's structure and ground state.", "The magnetic order is undecided, since the lowest states are too close to rank with confidence.", "The crystal comes out as a metal with its U, which suits insulators: a U favours moments, and an order of charges or orbitals that would open a gap can be missed."]}, "run_times": {"this_property": ["r²SCAN+U+rVV10 single point with band energies, 3 runs (18 atoms, 216 k-points, spin-polarised): from 26 s (bands at 24 k-points) to 1.8 min (bands at 320 k-points) on 16 vCPUs (Intel Xeon), summing to 3.1 min.", "BoltzTraP2, band interpolation and Boltzmann transport, 2 runs (18 atoms, 26 bands): 3 s (24 irreducible k-points) and 4 s (50 irreducible k-points) on 4 vCPUs (AMD EPYC).", "Together these used 50 vCPU-minutes."]}}